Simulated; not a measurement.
{"formula": "La6IrP2Se3", "space_group": "C2/m", "property": "Mössbauer parameters", "of": {"nucleus": "193Ir"}, "method": {"name": "r²SCAN+rVV10", "program": "dft", "known_error": "These runs use's own PAW data, which differ from the ground state's."}, "notes": ["Spin–orbit coupling is left out, which can move the gradients at and beside Ir. In our tests it moved some heavy elements' by next to nothing, and Bi's in Bi₂Se₃ by over half."], "structure": {"cell": {"a": 18.647, "b": 4.246, "c": 8.692, "beta": 104.09}, "sites": [["La", "4i", 0.158, 0, 0.09], ["La", "4i", 0.1707, 0, 0.5759], ["La", "4i", 0.4976, 0, 0.7619], ["Ir", "2a", 0, 0, 0], ["P", "4i", 0.334, 0, 0.6639], ["Se", "2c", 0, 0, 0.5], ["Se", "4i", 0.3302, 0, 0.1662]], "relaxed_in": "r²SCAN+rVV10", "starting_structure": "a calculated one from the Alexandria database"}, "values": {"sites": {"Ir": {"isomer_shift_mm_per_s": 3.73, "quadrupole_splitting_mm_per_s": 3.36, "Vzz_1e21_V_per_m2": 21.1, "asymmetry": 0.45, "Vzz_axis": "towards a neighbouring La"}}}, "ground_state": {"method": "r²SCAN+rVV10", "program": "dft", "energy_above_hull_meV_per_atom": 26, "magnetic_order": "none"}, "notes_on_the_results": {"notes": ["The parameters are for atoms at rest. Velocities are for the γ ray of 73 keV. The splitting has the sign of eQVzz, for the ground level's tabulated quadrupole moment Q of +751 mb (Stone, IAEA, INDC(NDS)-0833, 2021).", "By Löwdin's projections in the DFT code, Ir's d orbitals hold 8.18 electrons, and dxy + dx²−y² − (dxz + dyz)/2 − dz² is +0.05, with z along the axis of Vzz. These counts move charge from anions to cations, so they compare only between sites with like neighbours, and to about 0.03 electron. A positive imbalance makes Vzz more positive, but uneven p orbitals, which aren't counted, often outweigh it.", "The isomer shift is against Ir metal, from the density at the nucleus by a straight line that is fitted to the measured shifts of 7 sites. So few sites make the known error itself unsure, and five of them are complex ions, which we calculated in salts of our own choice."]}, "run_times": {"this_property": ["r²SCAN+rVV10 single point with electric field gradients (12 atoms, 600 k-points): 4.0 min on 4 vCPUs (Intel Xeon).", "r²SCAN+rVV10 single point with electric field gradients on a coarser k-mesh as a check (12 atoms, 288 k-points): 2.6 min on 4 vCPUs (Intel Xeon).", "r²SCAN+rVV10 single point (12 atoms, 288 k-points): 16 s on 16 vCPUs (AMD EPYC).", "Together these used 30 vCPU-minutes."]}}